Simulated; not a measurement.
{"material": "ScGa₃ on Si(110)", "family": "metallic compounds on silicon and germanium", "design": {"semiconductor": "Si", "face": "(110)", "contact": "ScGa3"}, "name": "ScGa₃ on Si(110)", "semiconductor": "Si", "semiconductor_face": "(110)", "contact": "ScGa3", "contact_structure": "relaxed from COD 1523115", "contact_space_group": "Pm-3m", "spin": "none, so any magnetic order is left out", "terminating_element": null, "segregated_element": null, "method": "Periodic cells of alternating semiconductor and contact, each with two interfaces and its own orientation of the contact, which takes the strain. The learned potential PET-MAD chose each cell's endings and arrangement. Our DFT code then relaxed all but the semiconductor's middle in r²SCAN (PAW, 480 eV). A barrier joins r²SCAN's Fermi level to the bulk's HSE06 band edges through the electrostatic potential in that middle, with spin–orbit coupling in the valence edge. It and the interface energy are means of the cell's two interfaces. The interface energy is against the bulk semiconductor and the strained contact, whose strain energy is the learned potential's, at the chemical potentials given, and against the pure element for any added atoms. A relaxation has settled once its forces are under 0.12 eV/Å and the next step promises under 0.03 eV, or once they are under 0.35 eV/Å and two steps have gained under 0.03 eV.", "check_against_measurements": {"summary": "This method failed its comparison with measurements on such contacts. Against published barriers of 12 compound contacts on Si and Ge, half of them sputtered nitrides and most with one reading, it was 0.30 eV off (root mean square). The difference between two contacts was 0.36 eV off, which is worse than the 0.26 eV of predicting none, and had the right sign in only 7 of 18 pairs that differ by 0.2 eV or more. Three of the nitrides, including the worst miss, had an amorphous layer at the interface, which the calculation lacks, but it fails without them too. SiGe and interface energies are unchecked. So these values are this method's, and aren't known to be a real contact's.", "properties": {}}, "notes": ["every interface is clean and at 0 K; the search lets the outer 3 to 4 Å of each crystal mix, which for a reactive metal can take up most or all of the contact, as that may be only 11 Å thick", "the search is short and can miss the lowest arrangement, and the barriers have no image lowering or band bending", "the k-mesh is shifted to leave out the zone's centre, so states at a band's very edge aren't sampled; a negative barrier means that the Fermi level lies in the band, and its size is rough", "VASP supplied the band edges' small steps from the k-mesh to the true extrema, and the spin–orbit shift"], "caution": "Some of these results are doubtful; see the notes after them.", "electron_barrier_eV": 0.36, "hole_barrier_eV": 0.75, "hse06_band_gap_eV": 1.12, "interface_energy_J_per_m2": 0.57, "values_are": "means over the cells", "cells_without_a_result": 0, "barrier_standard_error_eV": 0.12, "barrier_standard_error_is": "from these cells' scatter", "chemical_potentials_against_the_elements_eV": {"Si": 0.0, "Sc": -1.04, "Ga": -0.35}, "cells": [{"contact_face": "(100)", "contact_strains_percent": [0.2, -5.5], "area_angstrom2": 62.8, "formula": "Ga37Sc16Si79", "electron_barrier_eV": 0.66, "hole_barrier_eV": 0.46, "interface_energy_J_per_m2": 0.62, "rough_electron_barriers_at_the_semiconductors_upper_and_lower_faces_from_the_field_in_its_middle_eV": [0.74, 0.57], "k_mesh": [6, 2, 1], "largest_force_eV_per_angstrom": 0.06, "relaxation_settled": true, "thickest_mixed_layer_angstrom": 0.8, "contact_atoms": 53, "contact_atoms_over_3.6_angstrom_from_the_semiconductors": 36, "structure_from_the_learned_potential": {"lattice_angstrom": [[0.0, 5.44, 0.0], [-11.539, 0.0, 0.0], [0.934, 2.689, 39.901]], "species": ["Ga", "Ga", "Ga", "Ga", "Ga", "Ga", "Ga", "Ga", "Ga", "Si", "Sc", "Sc", "Sc", "Sc", "Ga", "Ga", "Si", "Si", "Si", "Si", "Si", "Si", "Si", "Si", "Si", "Si", "Si", "Si", "Si", "Si", "Si", "Si", "Si", "Si", "Si", "Si", "Si", "Si", "Si", "Si", "Si", "Si", "Si", "Si", "Si", "Si", "Si", "Si", "Si", "Si", "Si", "Si", "Si", "Si", "Si", "Si", "Si", "Si", "Si", "Si", "Si", "Si", "Si", "Si", "Si", "Si", "Si", "Si", "Si", "Si", "Si", "Si", "Si", "Si", "Si", "Si", "Si", "Si", "Si", "Si", "Si", "Si", "Si", "Si", "Si", "Si", "Si", "Si", "Si", "Si", "Si", "Si", "Si", "Si", "Ga", "Ga", "Sc", "Sc", "Sc", "Sc", "Ga", "Ga", "Ga", "Ga", "Ga", "Ga", "Ga", "Ga", "Ga", "Ga", "Ga", "Ga", "Sc", "Sc", "Sc", "Sc", "Ga", "Ga", "Ga", "Ga", "Ga", "Ga", "Ga", "Ga", "Ga", "Ga", "Ga", "Ga", "Sc", "Sc", "Sc", "Sc"], "cartesian_positions_angstrom": [[-2.359, 1.998, -15.918], [-11.084, 4.838, -15.909], [-5.262, 1.97, -15.884], [-8.194, 4.879, -15.888], [-10.988, 2.031, -15.793], [-2.457, 4.807, -15.787], [-8.232, 2.047, -15.748], [-5.199, 4.808, -15.746], [-6.714, 3.422, -13.995], [-0.952, 3.425, -13.968], [-3.772, 3.092, -13.826], [-9.667, 3.739, -13.824], [-0.952, 0.704, -13.721], [-6.723, 0.7, -13.68], [-9.61, 0.995, -13.414], [-3.834, 0.4, -13.379], [-7.67, 4.156, -11.637], [-5.761, 2.676, -11.631], [-11.539, 4.141, -11.629], [-1.899, 2.675, -11.623], [-9.59, 2.706, -11.459], [-3.835, 4.115, -11.453], [-5.765, 1.368, -9.656], [-7.681, 5.448, -9.652], [-11.533, 0.011, -9.652], [-1.914, 1.365, -9.649], [-9.605, 1.355, -9.569], [-3.84, 0.022, -9.561], [-5.767, 2.718, -7.712], [-1.913, 2.719, -7.71], [0.003, 4.089, -7.715], [-7.681, 4.088, -7.716], [-9.61, 2.738, -7.67], [-3.839, 4.07, -7.668], [-1.916, 1.363, -5.777], [-9.611, 1.357, -5.764], [-5.769, 1.364, -5.778], [0.002, -0.001, -5.777], [-7.688, -0.002, -5.778], [-3.844, 0.007, -5.762], [0.0, 4.08, -3.846], [-7.693, 4.08, -3.846], [-3.846, 4.08, -3.846], [-9.616, 2.72, -3.846], [-5.77, 2.72, -3.846], [-1.923, 2.72, -3.846], [-9.616, 1.36, -1.923], [-5.77, 1.36, -1.923], [-1.923, 1.36, -1.923], [-7.693, 0.0, -1.923], [-3.846, 0.0, -1.923], [0.0, 0.0, -1.923], [-7.693, 4.08, 0.0], [-3.846, 4.08, 0.0], [0.0, 4.08, 0.0], [-5.77, 2.72, 0.0], [-1.923, 2.72, 0.0], [-9.616, 2.72, 0.0], [-5.77, 1.36, 1.923], [-1.923, 1.36, 1.923], [-9.616, 1.36, 1.923], [-3.846, 0.0, 1.923], [0.0, 0.0, 1.923], [-7.693, 0.0, 1.923], [-3.846, 4.08, 3.846], [0.0, 4.08, 3.846], [-7.693, 4.08, 3.846], [-1.923, 2.72, 3.846], [-9.616, 2.72, 3.846], [-5.77, 2.72, 3.846], [-1.927, 1.361, 5.777], [-9.618, 1.362, 5.778], [-5.774, 1.357, 5.766], [-0.003, 0.001, 5.767], [-7.698, -0.004, 5.778], [-3.85, -0.004, 5.779], [-11.546, 4.068, 7.683], [-5.776, 2.722, 7.686], [-3.848, 4.079, 7.71], [-7.704, 4.08, 7.71], [-9.619, 2.711, 7.714], [-1.935, 2.71, 7.713], [-0.011, 0.034, 9.575], [-5.779, 1.307, 9.571], [-7.717, 5.408, 9.665], [-1.946, 1.373, 9.663], [-9.616, 1.375, 9.665], [-3.844, 5.406, 9.666], [-11.55, 4.094, 11.449], [-5.781, 2.684, 11.445], [-1.958, 2.657, 11.646], [-7.728, 4.122, 11.649], [-3.836, 4.12, 11.652], [-9.607, 2.658, 11.652], [-0.024, 0.169, 13.518], [-5.798, 1.168, 13.522], [-8.68, 0.667, 13.538], [-2.912, 0.677, 13.54], [-5.788, 3.901, 13.734], [-0.024, 2.876, 13.738], [-7.254, 2.128, 15.591], [-10.103, 4.658, 15.589], [-1.48, 4.659, 15.593], [-4.333, 2.128, 15.596], [-9.909, 2.043, 15.778], [-4.143, 4.741, 15.776], [-7.436, 4.743, 15.776], [-1.672, 2.04, 15.78], [-8.669, 3.386, 17.918], [-5.791, 0.732, 17.453], [-2.907, 3.389, 17.918], [-0.02, 0.608, 17.46], [-8.674, 0.665, 17.869], [-5.789, 3.457, 17.82], [-2.912, 0.671, 17.872], [-0.02, 3.323, 17.813], [-7.185, 2.027, 19.872], [-4.39, 4.795, 19.918], [-1.413, 1.964, 19.916], [-10.171, 4.778, 19.873], [-10.138, 1.998, 19.906], [-7.176, 4.816, 19.934], [-4.392, 2.014, 19.893], [-1.424, 4.75, 19.865], [-8.671, 3.389, 21.819], [-5.788, 0.666, 22.155], [-2.901, 3.39, 21.823], [-0.02, 0.668, 22.081], [-8.675, 0.669, 21.995], [-5.789, 3.388, 21.972], [-2.907, 0.67, 21.998], [-0.017, 3.386, 21.943]]}, "structure_relaxed_in_r2scan": {"lattice_angstrom": [[0.0, 5.44, 0.0], [-11.539, 0.0, 0.0], [0.923, 2.696, 39.873]], "species": ["Ga", "Ga", "Ga", "Ga", "Ga", "Ga", "Ga", "Ga", "Ga", "Si", "Sc", "Sc", "Sc", "Sc", "Ga", "Ga", "Si", "Si", "Si", "Si", "Si", "Si", "Si", "Si", "Si", "Si", "Si", "Si", "Si", "Si", "Si", "Si", "Si", "Si", "Si", "Si", "Si", "Si", "Si", "Si", "Si", "Si", "Si", "Si", "Si", "Si", "Si", "Si", "Si", "Si", "Si", "Si", "Si", "Si", "Si", "Si", "Si", "Si", "Si", "Si", "Si", "Si", "Si", "Si", "Si", "Si", "Si", "Si", "Si", "Si", "Si", "Si", "Si", "Si", "Si", "Si", "Si", "Si", "Si", "Si", "Si", "Si", "Si", "Si", "Si", "Si", "Si", "Si", "Si", "Si", "Si", "Si", "Si", "Si", "Ga", "Ga", "Sc", "Sc", "Sc", "Sc", "Ga", "Ga", "Ga", "Ga", "Ga", "Ga", "Ga", "Ga", "Ga", "Ga", "Ga", "Ga", "Sc", "Sc", "Sc", "Sc", "Ga", "Ga", "Ga", "Ga", "Ga", "Ga", "Ga", "Ga", "Ga", "Ga", "Ga", "Ga", "Sc", "Sc", "Sc", "Sc"], "cartesian_positions_angstrom": [[-2.361, 1.993, -15.911], [-11.088, 4.83, -15.906], [-5.257, 1.97, -15.886], [-8.185, 4.857, -15.888], [-10.974, 2.013, -15.816], [-2.452, 4.808, -15.814], [-8.237, 2.021, -15.776], [-5.188, 4.804, -15.777], [-6.721, 3.406, -14.046], [-0.95, 3.424, -13.994], [-3.773, 3.125, -13.845], [-9.671, 3.695, -13.847], [-0.946, 0.707, -13.77], [-6.712, 0.682, -13.754], [-9.599, 0.915, -13.225], [-3.83, 0.467, -13.225], [-7.656, 4.189, -11.647], [-5.795, 2.644, -11.649], [-11.567, 4.168, -11.646], [-1.885, 2.634, -11.643], [-9.595, 2.766, -11.424], [-3.842, 4.051, -11.421], [-5.762, 1.359, -9.655], [-7.691, 5.456, -9.649], [-11.534, 0.014, -9.654], [-1.92, 1.358, -9.649], [-9.613, 1.365, -9.568], [-3.84, 0.009, -9.565], [-5.77, 2.715, -7.717], [-1.915, 2.717, -7.713], [0.001, 4.093, -7.716], [-7.684, 4.093, -7.716], [-9.612, 2.742, -7.67], [-3.843, 4.066, -7.669], [-1.917, 1.366, -5.778], [-9.613, 1.358, -5.766], [-5.771, 1.366, -5.779], [-0.001, -0.001, -5.778], [-7.687, -0.001, -5.777], [-3.844, 0.007, -5.764], [0.0, 4.08, -3.846], [-7.693, 4.08, -3.846], [-3.846, 4.08, -3.846], [-9.616, 2.72, -3.846], [-5.77, 2.72, -3.846], [-1.923, 2.72, -3.846], [-9.616, 1.36, -1.923], [-5.77, 1.36, -1.923], [-1.923, 1.36, -1.923], [-7.693, 0.0, -1.923], [-3.846, 0.0, -1.923], [0.0, 0.0, -1.923], [-7.693, 4.08, 0.0], [-3.846, 4.08, 0.0], [0.0, 4.08, 0.0], [-5.77, 2.72, 0.0], [-1.923, 2.72, 0.0], [-9.616, 2.72, 0.0], [-5.77, 1.36, 1.923], [-1.923, 1.36, 1.923], [-9.616, 1.36, 1.923], [-3.846, 0.0, 1.923], [0.0, 0.0, 1.923], [-7.693, 0.0, 1.923], [-3.846, 4.08, 3.846], [0.0, 4.08, 3.846], [-7.693, 4.08, 3.846], [-1.923, 2.72, 3.846], [-9.616, 2.72, 3.846], [-5.77, 2.72, 3.846], [-1.927, 1.36, 5.776], [-9.618, 1.36, 5.777], [-5.773, 1.355, 5.768], [-0.003, -0.0, 5.77], [-7.697, -0.005, 5.778], [-3.848, -0.005, 5.779], [-11.545, 4.069, 7.688], [-5.776, 2.719, 7.689], [-3.849, 4.078, 7.709], [-7.702, 4.078, 7.709], [-9.619, 2.71, 7.712], [-1.932, 2.71, 7.71], [-0.009, 0.032, 9.583], [-5.778, 1.315, 9.582], [-7.713, 5.414, 9.656], [-1.944, 1.373, 9.656], [-9.613, 1.373, 9.659], [-3.843, 5.414, 9.656], [-11.548, 4.051, 11.43], [-5.777, 2.734, 11.429], [-1.971, 2.637, 11.649], [-7.739, 4.149, 11.649], [-3.819, 4.151, 11.65], [-9.588, 2.636, 11.653], [-0.022, 0.194, 13.498], [-5.791, 1.146, 13.502], [-8.675, 0.669, 13.569], [-2.906, 0.673, 13.567], [-5.785, 3.893, 13.756], [-0.018, 2.885, 13.757], [-7.224, 2.125, 15.6], [-10.116, 4.667, 15.601], [-1.457, 4.661, 15.6], [-4.348, 2.118, 15.607], [-9.937, 2.035, 15.776], [-4.173, 4.75, 15.777], [-7.394, 4.759, 15.784], [-1.636, 2.027, 15.78], [-8.676, 3.4, 17.855], [-5.788, 0.716, 17.57], [-2.906, 3.384, 17.855], [-0.019, 0.627, 17.569], [-8.672, 0.682, 17.85], [-5.787, 3.435, 17.821], [-2.91, 0.664, 17.849], [-0.016, 3.348, 17.805], [-7.203, 2.033, 19.844], [-4.38, 4.786, 19.884], [-1.427, 1.968, 19.888], [-10.148, 4.772, 19.851], [-10.138, 2.005, 19.88], [-7.202, 4.806, 19.909], [-4.375, 2.014, 19.871], [-1.444, 4.74, 19.838], [-8.681, 3.414, 21.818], [-5.793, 0.663, 22.112], [-2.908, 3.366, 21.816], [-0.023, 0.675, 22.053], [-8.685, 0.699, 21.964], [-5.79, 3.383, 21.934], [-2.903, 0.641, 21.961], [-0.024, 3.395, 21.906]]}}, {"contact_face": "(100)", "contact_strains_percent": [5.6, -0.4], "area_angstrom2": 104.6, "formula": "Ga60Sc25Si130", "electron_barrier_eV": 0.44, "hole_barrier_eV": 0.68, "interface_energy_J_per_m2": 0.77, "k_mesh": [4, 2, 1], "largest_force_eV_per_angstrom": 0.043, "relaxation_settled": true, "thickest_mixed_layer_angstrom": 0.0, "contact_atoms": 85, "contact_atoms_over_3.6_angstrom_from_the_semiconductors": 60, "structure_from_the_learned_potential": {"lattice_angstrom": [[-7.693, 5.44, 0.0], [-3.846, -10.879, 0.0], [-3.54, -1.643, 39.609]], "species": ["Ga", "Ga", "Ga", "Ga", "Ga", "Ga", "Ga", "Ga", "Ga", "Ga", "Ga", "Ga", "Ga", "Ga", "Sc", "Sc", "Sc", "Sc", "Ga", "Ga", "Sc", "Sc", "Ga", "Ga", "Ga", "Si", "Si", "Si", "Si", "Si", "Si", "Si", "Si", "Si", "Si", "Si", "Si", "Si", "Si", "Si", "Si", "Si", "Si", "Si", "Si", "Si", "Si", "Si", "Si", "Si", "Si", "Si", "Si", "Si", "Si", "Si", "Si", "Si", "Si", "Si", "Si", "Si", "Si", "Si", "Si", "Si", "Si", "Si", "Si", "Si", "Si", "Si", "Si", "Si", "Si", "Si", "Si", "Si", "Si", "Si", "Si", "Si", "Si", "Si", "Si", "Si", "Si", "Si", "Si", "Si", "Si", "Si", "Si", "Si", "Si", "Si", "Si", "Si", "Si", "Si", "Si", "Si", "Si", "Si", "Si", "Si", "Si", "Si", "Si", "Si", "Si", "Si", "Si", "Si", "Si", "Si", "Si", "Si", "Si", "Si", "Si", "Si", "Si", "Si", "Si", "Si", "Si", "Si", "Si", "Si", "Si", "Si", "Si", "Si", "Si", "Si", "Si", "Si", "Si", "Si", "Si", "Si", "Si", "Si", "Si", "Si", "Si", "Si", "Si", "Si", "Si", "Si", "Si", "Si", "Si", "Sc", "Ga", "Ga", "Sc", "Sc", "Ga", "Sc", "Sc", "Sc", "Sc", "Ga", "Ga", "Ga", "Ga", "Ga", "Ga", "Ga", "Ga", "Ga", "Ga", "Ga", "Ga", "Ga", "Ga", "Sc", "Sc", "Sc", "Sc", "Sc", "Sc", "Ga", "Ga", "Ga", "Ga", "Ga", "Ga", "Ga", "Ga", "Ga", "Ga", "Ga", "Ga", "Ga", "Ga", "Ga", "Ga", "Ga", "Ga", "Sc", "Sc", "Sc", "Sc", "Sc", "Sc", "Ga", "Ga", "Ga", "Ga", "Ga", "Ga"], "cartesian_positions_angstrom": [[-4.786, 0.695, -15.852], [-2.886, -3.037, -15.898], [-6.689, 4.417, -15.903], [-9.562, -3.864, -15.9], [-3.872, -5.63, -15.891], [-8.609, -1.058, -15.79], [-4.814, -8.438, -15.784], [-1.837, -0.144, -15.772], [-7.75, 1.533, -15.776], [-6.714, -4.743, -15.75], [-7.616, -7.493, -15.73], [-5.824, -1.997, -15.722], [-2.872, -7.466, -14.067], [-0.943, -2.023, -14.019], [-5.86, 2.642, -13.983], [-3.721, -1.267, -13.979], [-5.672, -6.589, -13.818], [-7.773, -2.909, -13.82], [-6.904, -0.135, -13.754], [-2.686, 1.514, -13.748], [-2.186, -4.717, -13.732], [-11.232, -4.78, -13.732], [-8.464, -5.648, -13.724], [-4.969, -3.849, -13.72], [-4.797, 0.687, -12.493], [-7.604, 4.028, -11.714], [-1.988, -2.652, -11.712], [-3.793, -6.717, -11.671], [-9.646, -2.784, -11.671], [-5.715, -8.201, -11.604], [-7.723, -1.301, -11.61], [-5.799, -2.743, -11.573], [-7.634, -6.754, -11.576], [-5.632, 2.706, -11.271], [-3.954, -1.321, -11.269], [-1.965, -4.021, -9.728], [-7.633, 5.396, -9.728], [-3.846, -5.429, -9.679], [-9.598, -4.076, -9.681], [-5.767, -4.085, -9.641], [-7.677, -5.42, -9.638], [-7.737, 0.027, -9.651], [-5.706, -9.532, -9.648], [-5.777, 1.331, -9.432], [-3.82, 0.046, -9.424], [-1.905, -2.73, -7.725], [-7.696, 4.101, -7.727], [-9.624, -2.732, -7.73], [-3.827, -6.776, -7.73], [-5.77, -2.712, -7.713], [-7.68, -6.796, -7.713], [-5.74, -8.147, -7.721], [-7.709, -1.362, -7.724], [-5.78, 2.756, -7.597], [-3.823, -1.387, -7.597], [-5.77, -4.074, -5.78], [-5.774, 1.348, -5.734], [-1.914, -4.082, -5.783], [-5.759, -9.505, -5.78], [-9.612, -4.078, -5.785], [-3.836, 0.016, -5.732], [-7.686, -5.44, -5.777], [-0.002, 0.007, -5.782], [-3.843, -5.436, -5.782], [-7.696, -0.011, -5.78], [-3.846, -1.36, -3.846], [-7.693, -6.8, -3.846], [-7.693, 4.08, -3.846], [-3.846, -6.8, -3.846], [-7.693, -1.36, -3.846], [-5.77, -8.159, -3.846], [-5.77, -2.72, -3.846], [-9.616, -2.72, -3.846], [-1.923, -2.72, -3.846], [-5.77, 2.72, -3.846], [-5.77, -9.519, -1.923], [-5.77, -4.08, -1.923], [-9.616, -4.08, -1.923], [-1.923, -4.08, -1.923], [-5.77, 1.36, -1.923], [-3.846, -5.44, -1.923], [-3.846, 0.0, -1.923], [-7.693, 0.0, -1.923], [0.0, 0.0, -1.923], [-7.693, -5.44, -1.923], [-3.846, -6.8, 0.0], [-3.846, -1.36, 0.0], [-7.693, -1.36, 0.0], [-7.693, 4.08, 0.0], [-7.693, -6.8, 0.0], [-1.923, -2.72, 0.0], [-5.77, -8.159, 0.0], [-5.77, 2.72, 0.0], [-9.616, -2.72, 0.0], [-5.77, -2.72, 0.0], [-1.923, -4.08, 1.923], [-5.77, -9.519, 1.923], [-5.77, 1.36, 1.923], [-9.616, -4.08, 1.923], [-5.77, -4.08, 1.923], [0.0, 0.0, 1.923], [-3.846, -5.44, 1.923], [-7.693, -5.44, 1.923], [-7.693, 0.0, 1.923], [-3.846, 0.0, 1.923], [-7.693, 4.08, 3.846], [-3.846, -6.8, 3.846], [-7.693, -6.8, 3.846], [-7.693, -1.36, 3.846], [-3.846, -1.36, 3.846], [-9.616, -2.72, 3.846], [-1.923, -2.72, 3.846], [-5.77, -2.72, 3.846], [-5.77, 2.72, 3.846], [-5.77, -8.159, 3.846], [-9.624, -4.088, 5.772], [-1.923, -4.084, 5.778], [-5.776, -4.084, 5.775], [-5.775, 1.35, 5.742], [-5.768, -9.511, 5.782], [-7.699, -0.005, 5.764], [-0.011, -0.002, 5.779], [-3.846, 0.003, 5.754], [-7.696, -5.448, 5.785], [-3.849, -5.44, 5.781], [-5.793, 2.733, 7.63], [-3.844, -1.387, 7.644], [-7.719, -1.378, 7.677], [-5.749, -8.152, 7.722], [-9.63, -2.734, 7.703], [-7.711, 4.084, 7.717], [-7.694, -6.818, 7.718], [-1.927, -2.732, 7.716], [-5.787, -2.737, 7.714], [-3.837, -6.774, 7.732], [-5.787, 1.28, 9.455], [-3.83, 0.014, 9.507], [-7.769, 0.003, 9.585], [-9.602, -4.11, 9.622], [-5.736, -9.53, 9.647], [-11.506, -5.452, 9.674], [-5.818, -4.107, 9.651], [-7.719, -5.498, 9.678], [-3.856, -5.417, 9.684], [-1.969, -4.013, 9.713], [-5.764, 2.47, 11.4], [-3.941, -1.253, 11.427], [-7.864, -1.301, 11.526], [-5.822, -2.676, 11.521], [-7.549, 4.055, 11.606], [-5.706, -8.196, 11.604], [-7.712, -6.902, 11.606], [-3.746, -6.776, 11.622], [-9.637, -2.891, 11.63], [-1.937, -2.62, 11.675], [-5.986, -0.015, 13.042], [-8.25, -5.422, 13.652], [-4.77, -3.604, 13.65], [-1.944, -4.611, 13.681], [-11.066, -4.645, 13.668], [-2.558, 1.623, 13.781], [-5.518, -6.416, 13.751], [-7.638, -2.782, 13.776], [-5.431, 2.94, 13.896], [-3.22, -1.113, 13.971], [-8.269, 3.473, 13.983], [-2.713, -7.286, 14.033], [-7.32, 1.59, 15.559], [-5.528, -1.8, 15.58], [-4.634, 0.802, 15.603], [-8.21, -0.854, 15.654], [-6.42, -4.554, 15.705], [-4.572, -8.261, 15.73], [-7.305, -7.308, 15.741], [-1.473, 0.013, 15.768], [-3.625, -5.462, 15.836], [-9.331, -3.693, 15.842], [-10.238, -6.286, 15.852], [-2.609, -2.917, 15.874], [-7.389, -2.743, 17.736], [-5.484, -6.386, 17.798], [-11.228, -4.556, 17.838], [-5.432, 2.652, 17.713], [-3.534, -0.935, 17.694], [-9.242, 0.818, 17.781], [-6.386, -0.063, 17.771], [-4.527, -3.652, 17.783], [-10.281, -1.845, 17.693], [-8.336, -5.478, 17.815], [-2.578, 1.77, 17.766], [-8.312, 3.54, 17.72], [-5.455, -1.856, 19.761], [-3.523, -5.46, 19.784], [-9.282, -3.659, 19.795], [-7.403, -7.285, 19.776], [-1.601, -0.074, 19.754], [-7.355, 1.774, 19.756], [-8.335, -0.969, 19.783], [-6.413, -4.541, 19.774], [-4.475, -8.192, 19.779], [-6.394, 4.463, 19.781], [-4.457, 0.883, 19.755], [-2.547, -2.76, 19.752], [-7.362, -2.77, 21.834], [-5.441, -6.406, 21.746], [-11.205, -4.574, 21.783], [-5.464, 2.659, 21.8], [-3.546, -0.929, 21.747], [-9.287, 0.868, 21.817], [-6.426, -0.039, 21.754], [-4.48, -3.666, 21.768], [-10.245, -1.859, 21.777], [-8.355, -5.482, 21.757], [-2.561, 1.765, 21.806], [-8.317, 3.577, 21.745]]}, "structure_relaxed_in_r2scan": {"lattice_angstrom": [[-7.693, 5.44, 0.0], [-3.846, -10.879, 0.0], [-3.537, -1.628, 39.59]], "species": ["Ga", "Ga", "Ga", "Ga", "Ga", "Ga", "Ga", "Ga", "Ga", "Ga", "Ga", "Ga", "Ga", "Ga", "Sc", "Sc", "Sc", "Sc", "Ga", "Ga", "Sc", "Sc", "Ga", "Ga", "Ga", "Si", "Si", "Si", "Si", "Si", "Si", "Si", "Si", "Si", "Si", "Si", "Si", "Si", "Si", "Si", "Si", "Si", "Si", "Si", "Si", "Si", "Si", "Si", "Si", "Si", "Si", "Si", "Si", "Si", "Si", "Si", "Si", "Si", "Si", "Si", "Si", "Si", "Si", "Si", "Si", "Si", "Si", "Si", "Si", "Si", "Si", "Si", "Si", "Si", "Si", "Si", "Si", "Si", "Si", "Si", "Si", "Si", "Si", "Si", "Si", "Si", "Si", "Si", "Si", "Si", "Si", "Si", "Si", "Si", "Si", "Si", "Si", "Si", "Si", "Si", "Si", "Si", "Si", "Si", "Si", "Si", "Si", "Si", "Si", "Si", "Si", "Si", "Si", "Si", "Si", "Si", "Si", "Si", "Si", "Si", "Si", "Si", "Si", "Si", "Si", "Si", "Si", "Si", "Si", "Si", "Si", "Si", "Si", "Si", "Si", "Si", "Si", "Si", "Si", "Si", "Si", "Si", "Si", "Si", "Si", "Si", "Si", "Si", "Si", "Si", "Si", "Si", "Si", "Si", "Si", "Sc", "Ga", "Ga", "Sc", "Sc", "Ga", "Sc", "Sc", "Sc", "Sc", "Ga", "Ga", "Ga", "Ga", "Ga", "Ga", "Ga", "Ga", "Ga", "Ga", "Ga", "Ga", "Ga", "Ga", "Sc", "Sc", "Sc", "Sc", "Sc", "Sc", "Ga", "Ga", "Ga", "Ga", "Ga", "Ga", "Ga", "Ga", "Ga", "Ga", "Ga", "Ga", "Ga", "Ga", "Ga", "Ga", "Ga", "Ga", "Sc", "Sc", "Sc", "Sc", "Sc", "Sc", "Ga", "Ga", "Ga", "Ga", "Ga", "Ga"], "cartesian_positions_angstrom": [[-4.79, 0.691, -15.81], [-2.902, -3.026, -15.885], [-6.672, 4.4, -15.9], [-9.552, -3.87, -15.861], [-3.879, -5.636, -15.856], [-8.628, -1.07, -15.784], [-4.804, -8.435, -15.799], [-1.842, -0.131, -15.785], [-7.731, 1.501, -15.768], [-6.714, -4.749, -15.735], [-7.626, -7.503, -15.724], [-5.809, -1.993, -15.71], [-2.874, -7.474, -14.095], [-0.943, -2.032, -14.062], [-5.893, 2.651, -13.974], [-3.68, -1.265, -13.968], [-5.665, -6.592, -13.827], [-7.78, -2.913, -13.824], [-6.866, -0.165, -13.761], [-2.722, 1.535, -13.758], [-2.222, -4.724, -13.74], [-11.227, -4.79, -13.759], [-8.502, -5.66, -13.734], [-4.94, -3.833, -13.744], [-4.798, 0.688, -12.465], [-7.615, 4.032, -11.705], [-1.988, -2.656, -11.703], [-3.78, -6.713, -11.655], [-9.659, -2.784, -11.655], [-5.704, -8.191, -11.596], [-7.735, -1.312, -11.594], [-5.828, -2.772, -11.582], [-7.617, -6.736, -11.583], [-5.62, 2.723, -11.269], [-3.983, -1.348, -11.27], [-1.975, -4.027, -9.715], [-7.629, 5.397, -9.715], [-3.857, -5.433, -9.67], [-9.591, -4.077, -9.674], [-5.771, -4.084, -9.632], [-7.678, -5.427, -9.632], [-7.738, 0.037, -9.656], [-5.711, -9.544, -9.659], [-5.775, 1.336, -9.435], [-3.829, 0.038, -9.434], [-1.906, -2.733, -7.724], [-7.7, 4.101, -7.723], [-9.621, -2.732, -7.729], [-3.831, -6.782, -7.728], [-5.771, -2.704, -7.717], [-7.681, -6.808, -7.718], [-5.741, -8.158, -7.731], [-7.712, -1.355, -7.731], [-5.785, 2.752, -7.598], [-3.821, -1.384, -7.599], [-5.771, -4.071, -5.785], [-5.777, 1.346, -5.733], [-1.917, -4.082, -5.784], [-5.758, -9.504, -5.783], [-9.612, -4.077, -5.786], [-3.834, 0.017, -5.731], [-7.685, -5.445, -5.784], [-0.0, 0.006, -5.782], [-3.845, -5.44, -5.785], [-7.7, -0.013, -5.782], [-3.846, -1.36, -3.846], [-7.693, -6.8, -3.846], [-7.693, 4.08, -3.846], [-3.846, -6.8, -3.846], [-7.693, -1.36, -3.846], [-5.77, -8.159, -3.846], [-5.77, -2.72, -3.846], [-9.616, -2.72, -3.846], [-1.923, -2.72, -3.846], [-5.77, 2.72, -3.846], [-5.77, -9.519, -1.923], [-5.77, -4.08, -1.923], [-9.616, -4.08, -1.923], [-1.923, -4.08, -1.923], [-5.77, 1.36, -1.923], [-3.846, -5.44, -1.923], [-3.846, 0.0, -1.923], [-7.693, 0.0, -1.923], [0.0, 0.0, -1.923], [-7.693, -5.44, -1.923], [-3.846, -6.8, 0.0], [-3.846, -1.36, 0.0], [-7.693, -1.36, 0.0], [-7.693, 4.08, 0.0], [-7.693, -6.8, 0.0], [-1.923, -2.72, 0.0], [-5.77, -8.159, 0.0], [-5.77, 2.72, 0.0], [-9.616, -2.72, 0.0], [-5.77, -2.72, 0.0], [-1.923, -4.08, 1.923], [-5.77, -9.519, 1.923], [-5.77, 1.36, 1.923], [-9.616, -4.08, 1.923], [-5.77, -4.08, 1.923], [0.0, 0.0, 1.923], [-3.846, -5.44, 1.923], [-7.693, -5.44, 1.923], [-7.693, 0.0, 1.923], [-3.846, 0.0, 1.923], [-7.693, 4.08, 3.846], [-3.846, -6.8, 3.846], [-7.693, -6.8, 3.846], [-7.693, -1.36, 3.846], [-3.846, -1.36, 3.846], [-9.616, -2.72, 3.846], [-1.923, -2.72, 3.846], [-5.77, -2.72, 3.846], [-5.77, 2.72, 3.846], [-5.77, -8.159, 3.846], [-9.624, -4.085, 5.774], [-1.928, -4.084, 5.771], [-5.778, -4.08, 5.778], [-5.78, 1.352, 5.743], [-5.77, -9.512, 5.785], [-7.703, -0.004, 5.763], [-0.009, -0.001, 5.78], [-3.849, 0.005, 5.753], [-7.696, -5.449, 5.79], [-3.852, -5.442, 5.779], [-5.795, 2.737, 7.63], [-3.847, -1.383, 7.643], [-7.726, -1.377, 7.675], [-5.754, -8.157, 7.728], [-9.637, -2.735, 7.704], [-7.715, 4.091, 7.719], [-7.695, -6.818, 7.724], [-1.929, -2.728, 7.696], [-5.792, -2.728, 7.715], [-3.847, -6.776, 7.726], [-5.794, 1.287, 9.454], [-3.836, 0.015, 9.51], [-7.776, 0.006, 9.575], [-9.611, -4.101, 9.625], [-5.742, -9.53, 9.659], [-11.512, -5.457, 9.683], [-5.83, -4.101, 9.646], [-7.73, -5.493, 9.678], [-3.87, -5.414, 9.665], [-1.978, -4.014, 9.672], [-5.764, 2.483, 11.404], [-3.935, -1.29, 11.408], [-7.881, -1.273, 11.543], [-5.821, -2.698, 11.538], [-7.59, 4.036, 11.623], [-5.723, -8.179, 11.606], [-7.715, -6.858, 11.622], [-3.748, -6.765, 11.6], [-9.657, -2.874, 11.628], [-1.942, -2.69, 11.661], [-5.937, -0.048, 13.03], [-8.27, -5.436, 13.688], [-4.73, -3.607, 13.668], [-1.935, -4.601, 13.718], [-11.024, -4.653, 13.718], [-2.53, 1.659, 13.826], [-5.494, -6.406, 13.764], [-7.652, -2.792, 13.771], [-5.438, 2.945, 13.898], [-3.148, -1.102, 13.928], [-8.241, 3.479, 14.077], [-2.708, -7.29, 14.043], [-7.272, 1.564, 15.576], [-5.514, -1.783, 15.555], [-4.598, 0.812, 15.588], [-8.22, -0.884, 15.682], [-6.442, -4.552, 15.703], [-4.564, -8.247, 15.738], [-7.323, -7.305, 15.739], [-1.494, 0.02, 15.792], [-3.612, -5.472, 15.825], [-9.32, -3.67, 15.839], [-10.218, -6.311, 15.86], [-2.612, -2.894, 15.856], [-7.37, -2.752, 17.754], [-5.486, -6.367, 17.786], [-11.193, -4.55, 17.814], [-5.404, 2.647, 17.71], [-3.541, -0.94, 17.691], [-9.265, 0.831, 17.784], [-6.392, -0.057, 17.745], [-4.52, -3.651, 17.774], [-10.277, -1.838, 17.711], [-8.321, -5.475, 17.828], [-2.556, 1.769, 17.765], [-8.304, 3.553, 17.717], [-5.435, -1.866, 19.765], [-3.53, -5.469, 19.793], [-9.287, -3.665, 19.794], [-7.382, -7.299, 19.777], [-1.567, -0.061, 19.734], [-7.349, 1.784, 19.734], [-8.362, -0.965, 19.787], [-6.432, -4.548, 19.78], [-4.494, -8.201, 19.782], [-6.406, 4.471, 19.769], [-4.468, 0.864, 19.748], [-2.537, -2.766, 19.748], [-7.385, -2.759, 21.829], [-5.463, -6.4, 21.758], [-11.198, -4.577, 21.796], [-5.459, 2.68, 21.779], [-3.496, -0.927, 21.724], [-9.25, 0.879, 21.814], [-6.389, -0.04, 21.755], [-4.475, -3.663, 21.791], [-10.263, -1.856, 21.775], [-8.376, -5.475, 21.75], [-2.548, 1.777, 21.806], [-8.285, 3.588, 21.729]]}}, {"contact_face": "(110)", "contact_strains_percent": [-5.5, -5.5], "area_angstrom2": 41.8, "formula": "Ga26Sc13Si52", "electron_barrier_eV": 0.15, "hole_barrier_eV": 0.96, "interface_energy_J_per_m2": 0.34, "rough_electron_barriers_at_the_semiconductors_upper_and_lower_faces_from_the_field_in_its_middle_eV": [0.22, 0.09], "k_mesh": [4, 4, 1], "largest_force_eV_per_angstrom": 0.046, "relaxation_settled": true, "thickest_mixed_layer_angstrom": 0.0, "contact_atoms": 39, "contact_atoms_over_3.6_angstrom_from_the_semiconductors": 28, "structure_from_the_learned_potential": {"lattice_angstrom": [[3.846, 5.44, 0.0], [-3.846, 5.44, 0.0], [-0.019, 0.139, 40.349]], "species": ["Ga", "Ga", "Sc", "Sc", "Ga", "Ga", "Ga", "Ga", "Ga", "Ga", "Sc", "Sc", "Sc", "Sc", "Si", "Si", "Si", "Si", "Si", "Si", "Si", "Si", "Si", "Si", "Si", "Si", "Si", "Si", "Si", "Si", "Si", "Si", "Si", "Si", "Si", "Si", "Si", "Si", "Si", "Si", "Si", "Si", "Si", "Si", "Si", "Si", "Si", "Si", "Si", "Si", "Si", "Si", "Si", "Si", "Si", "Si", "Si", "Si", "Si", "Si", "Si", "Si", "Si", "Si", "Si", "Si", "Sc", "Ga", "Ga", "Sc", "Sc", "Ga", "Ga", "Ga", "Ga", "Sc", "Sc", "Ga", "Ga", "Ga", "Ga", "Ga", "Ga", "Sc", "Sc", "Ga", "Ga", "Ga", "Ga", "Ga", "Ga"], "cartesian_positions_angstrom": [[1.942, 3.881, -17.354], [-1.906, 3.881, -17.354], [-1.91, 6.62, -17.43], [1.935, 6.619, -17.43], [0.015, 5.222, -15.762], [0.015, 10.661, -15.763], [0.014, 7.979, -15.627], [0.014, 2.539, -15.628], [-1.908, 6.576, -14.578], [1.939, 6.576, -14.578], [1.937, 3.917, -13.975], [-1.909, 3.917, -13.975], [0.015, 1.329, -12.643], [0.015, 6.769, -12.643], [0.014, 4.194, -11.678], [0.014, 9.634, -11.678], [-1.909, 2.866, -11.359], [1.938, 2.866, -11.359], [0.012, 5.438, -9.652], [-3.834, 5.438, -9.652], [-1.91, 6.804, -9.585], [1.936, 6.804, -9.585], [0.008, 4.081, -7.71], [0.008, 9.52, -7.71], [1.93, 2.727, -7.67], [-1.916, 2.727, -7.67], [-1.919, 6.797, -5.759], [1.928, 6.797, -5.759], [-3.843, 5.441, -5.777], [0.004, 5.442, -5.777], [0.0, 9.519, -3.846], [0.0, 4.08, -3.846], [1.923, 2.72, -3.846], [-1.923, 2.72, -3.846], [-1.923, 6.8, -1.923], [1.923, 6.8, -1.923], [-3.846, 5.44, -1.923], [0.0, 5.44, -1.923], [0.0, 9.519, 0.0], [0.0, 4.08, 0.0], [-1.923, 8.159, 0.0], [-1.923, 2.72, 0.0], [-1.923, 6.8, 1.923], [1.923, 6.8, 1.923], [-3.846, 5.44, 1.923], [0.0, 5.44, 1.923], [0.0, 9.519, 3.846], [0.0, 4.08, 3.846], [-1.923, 8.159, 3.846], [-1.923, 2.72, 3.846], [-1.923, 6.796, 5.765], [1.917, 6.795, 5.764], [-3.85, 5.443, 5.772], [-0.004, 5.434, 5.774], [-1.94, 2.719, 7.683], [1.926, 2.719, 7.684], [-0.006, 4.061, 7.699], [-0.006, 9.528, 7.702], [1.887, 6.774, 9.59], [-1.907, 6.774, 9.591], [-0.011, 0.019, 9.634], [-0.01, 5.379, 9.654], [1.862, 8.181, 11.444], [-1.886, 8.181, 11.446], [-0.012, 9.629, 11.618], [-0.011, 4.098, 11.65], [-0.016, 1.271, 12.898], [1.238, 6.717, 13.48], [-1.276, 6.727, 13.505], [-1.906, 4.092, 13.866], [1.89, 4.094, 13.866], [-0.006, 2.684, 15.375], [-0.004, 8.116, 15.393], [-0.007, 10.806, 15.456], [-0.005, 5.394, 15.531], [-1.951, 6.768, 16.951], [1.936, 6.768, 16.952], [-1.933, 4.038, 16.862], [1.923, 4.037, 16.861], [-0.006, 2.684, 18.443], [-0.006, 8.111, 18.44], [-3.852, 5.388, 18.428], [-0.005, 5.404, 18.428], [1.916, 4.037, 19.916], [-1.929, 4.037, 19.915], [1.92, 6.753, 19.937], [-1.928, 6.753, 19.937], [-3.851, 5.385, 21.462], [-0.004, 5.387, 21.458], [-0.004, 8.119, 21.437], [-0.004, 2.681, 21.445]]}, "structure_relaxed_in_r2scan": {"lattice_angstrom": [[3.846, 5.44, 0.0], [-3.846, 5.44, 0.0], [-0.02, 0.131, 40.169]], "species": ["Ga", "Ga", "Sc", "Sc", "Ga", "Ga", "Ga", "Ga", "Ga", "Ga", "Sc", "Sc", "Sc", "Sc", "Si", "Si", "Si", "Si", "Si", "Si", "Si", "Si", "Si", "Si", "Si", "Si", "Si", "Si", "Si", "Si", "Si", "Si", "Si", "Si", "Si", "Si", "Si", "Si", "Si", "Si", "Si", "Si", "Si", "Si", "Si", "Si", "Si", "Si", "Si", "Si", "Si", "Si", "Si", "Si", "Si", "Si", "Si", "Si", "Si", "Si", "Si", "Si", "Si", "Si", "Si", "Si", "Sc", "Ga", "Ga", "Sc", "Sc", "Ga", "Ga", "Ga", "Ga", "Sc", "Sc", "Ga", "Ga", "Ga", "Ga", "Ga", "Ga", "Sc", "Sc", "Ga", "Ga", "Ga", "Ga", "Ga", "Ga"], "cartesian_positions_angstrom": [[1.933, 3.924, -17.187], [-1.906, 3.924, -17.187], [-1.911, 6.663, -17.348], [1.937, 6.663, -17.348], [0.013, 5.274, -15.659], [0.013, 10.706, -15.673], [0.013, 7.976, -15.578], [0.013, 2.537, -15.589], [-1.912, 6.565, -14.47], [1.938, 6.565, -14.47], [1.937, 3.892, -13.962], [-1.912, 3.892, -13.962], [0.012, 1.3, -12.547], [0.012, 6.736, -12.563], [0.011, 4.143, -11.682], [0.011, 9.585, -11.684], [-1.914, 2.877, -11.333], [1.937, 2.877, -11.333], [0.009, 5.412, -9.672], [-3.838, 5.413, -9.671], [-1.914, 6.779, -9.59], [1.931, 6.779, -9.59], [0.006, 4.076, -7.718], [0.006, 9.514, -7.718], [1.929, 2.716, -7.682], [-1.916, 2.716, -7.682], [-1.92, 6.8, -5.764], [1.927, 6.8, -5.764], [-3.843, 5.434, -5.783], [0.003, 5.435, -5.783], [0.0, 9.519, -3.846], [0.0, 4.08, -3.846], [1.923, 2.72, -3.846], [-1.923, 2.72, -3.846], [-1.923, 6.8, -1.923], [1.923, 6.8, -1.923], [-3.846, 5.44, -1.923], [0.0, 5.44, -1.923], [0.0, 9.519, 0.0], [0.0, 4.08, 0.0], [-1.923, 8.159, 0.0], [-1.923, 2.72, 0.0], [-1.923, 6.8, 1.923], [1.923, 6.8, 1.923], [-3.846, 5.44, 1.923], [0.0, 5.44, 1.923], [0.0, 9.519, 3.846], [0.0, 4.08, 3.846], [-1.923, 8.159, 3.846], [-1.923, 2.72, 3.846], [-1.922, 6.789, 5.768], [1.917, 6.789, 5.769], [-3.849, 5.427, 5.78], [-0.002, 5.419, 5.783], [-1.929, 2.696, 7.698], [1.92, 2.696, 7.698], [-0.004, 4.052, 7.711], [-0.004, 9.499, 7.702], [1.893, 6.744, 9.608], [-1.904, 6.743, 9.608], [-0.006, -0.026, 9.634], [-0.005, 5.35, 9.665], [1.872, 8.188, 11.446], [-1.887, 8.186, 11.448], [-0.008, 9.593, 11.624], [-0.007, 4.124, 11.683], [-0.01, 1.279, 12.674], [1.323, 6.779, 13.625], [-1.345, 6.781, 13.63], [-1.906, 4.124, 13.842], [1.891, 4.124, 13.843], [-0.007, 2.682, 15.252], [-0.006, 8.184, 15.375], [-0.007, 10.886, 15.343], [-0.008, 5.405, 15.495], [-1.943, 6.834, 16.9], [1.93, 6.834, 16.9], [-1.939, 4.099, 16.809], [1.925, 4.099, 16.809], [-0.007, 2.713, 18.418], [-0.007, 8.15, 18.417], [-3.854, 5.429, 18.376], [-0.007, 5.444, 18.379], [1.916, 4.084, 19.88], [-1.93, 4.084, 19.88], [1.907, 6.8, 19.886], [-1.922, 6.799, 19.886], [-3.854, 5.42, 21.414], [-0.007, 5.425, 21.405], [-0.007, 8.139, 21.373], [-0.007, 2.705, 21.378]]}}, {"contact_face": "(110)", "contact_strains_percent": [-5.5, -5.5], "area_angstrom2": 62.8, "formula": "Ga39Sc19Si84", "electron_barrier_eV": 0.2, "hole_barrier_eV": 0.92, "interface_energy_J_per_m2": 0.56, "k_mesh": [4, 4, 1], "largest_force_eV_per_angstrom": 0.069, "relaxation_settled": true, "thickest_mixed_layer_angstrom": 0.0, "contact_atoms": 58, "contact_atoms_over_3.6_angstrom_from_the_semiconductors": 42, "structure_from_the_learned_potential": {"lattice_angstrom": [[3.846, 5.44, 0.0], [-7.693, 5.44, 0.0], [-3.23, 0.884, 42.298]], "species": ["Ga", "Ga", "Sc", "Ga", "Sc", "Sc", "Ga", "Ga", "Ga", "Ga", "Ga", "Ga", "Ga", "Ga", "Ga", "Sc", "Sc", "Sc", "Sc", "Sc", "Si", "Si", "Si", "Si", "Si", "Si", "Si", "Si", "Si", "Si", "Si", "Si", "Si", "Si", "Si", "Si", "Si", "Si", "Si", "Si", "Si", "Si", "Si", "Si", "Si", "Si", "Si", "Si", "Si", "Si", "Si", "Si", "Si", "Si", "Si", "Si", "Si", "Si", "Si", "Si", "Si", "Si", "Si", "Si", "Si", "Si", "Si", "Si", "Si", "Si", "Si", "Si", "Si", "Si", "Si", "Si", "Si", "Si", "Si", "Si", "Si", "Si", "Si", "Si", "Si", "Si", "Si", "Si", "Si", "Si", "Si", "Si", "Si", "Si", "Si", "Si", "Si", "Si", "Si", "Si", "Si", "Si", "Si", "Si", "Sc", "Sc", "Sc", "Sc", "Sc", "Ga", "Ga", "Ga", "Ga", "Ga", "Ga", "Ga", "Ga", "Ga", "Sc", "Sc", "Sc", "Ga", "Ga", "Ga", "Ga", "Ga", "Ga", "Ga", "Ga", "Ga", "Sc", "Sc", "Sc", "Ga", "Ga", "Ga", "Ga", "Ga", "Ga", "Ga", "Ga", "Ga"], "cartesian_positions_angstrom": [[-0.955, 6.126, -17.127], [0.363, 2.447, -17.124], [-4.798, 8.843, -17.248], [-6.113, 4.36, -17.122], [1.617, 7.019, -17.203], [-3.526, 5.231, -17.21], [-1.49, 3.878, -15.662], [-0.415, 8.375, -15.66], [-2.912, 7.451, -15.529], [1.008, 4.796, -15.53], [-0.327, 0.294, -15.428], [-5.416, 6.516, -15.422], [-4.798, 8.848, -14.407], [-3.385, 4.877, -14.211], [-2.367, 1.942, -14.203], [-0.95, 6.125, -13.914], [0.352, 2.591, -13.861], [-2.257, 9.663, -13.86], [2.23, 5.434, -12.585], [-4.118, 6.832, -12.591], [-1.872, 2.74, -11.725], [-3.865, 4.088, -11.726], [-1.785, 7.953, -11.625], [-0.1, 4.306, -11.622], [-3.671, 9.404, -11.394], [1.782, 2.854, -11.396], [-1.895, 1.369, -9.722], [-3.854, 5.449, -9.72], [-5.779, 6.833, -9.571], [-3.814, 10.865, -9.571], [-1.912, 6.801, -9.598], [0.008, 5.458, -9.596], [-1.911, 2.724, -7.76], [-3.844, 4.085, -7.763], [-1.931, 8.177, -7.692], [0.023, 4.073, -7.696], [1.942, 2.718, -7.64], [-3.852, 9.529, -7.645], [-1.916, 6.803, -5.775], [-5.757, 6.783, -5.748], [-1.93, 1.375, -5.798], [-3.832, 5.427, -5.797], [-0.005, 0.018, -5.748], [-0.0, 5.439, -5.775], [-3.846, 4.08, -3.846], [-3.846, 9.519, -3.846], [0.0, 4.08, -3.846], [-1.923, 8.159, -3.846], [1.923, 2.72, -3.846], [-1.923, 2.72, -3.846], [-1.923, 6.8, -1.923], [-5.77, 6.8, -1.923], [-1.923, 1.36, -1.923], [-3.846, 5.44, -1.923], [0.0, 0.0, -1.923], [0.0, 5.44, -1.923], [-3.846, 4.08, 0.0], [-3.846, 9.519, 0.0], [0.0, 4.08, 0.0], [-1.923, 8.159, 0.0], [1.923, 2.72, 0.0], [-1.923, 2.72, 0.0], [-1.923, 6.8, 1.923], [-5.77, 6.8, 1.923], [-1.923, 1.36, 1.923], [-3.846, 5.44, 1.923], [0.0, 0.0, 1.923], [0.0, 5.44, 1.923], [-3.846, 4.08, 3.846], [-3.846, 9.519, 3.846], [0.0, 4.08, 3.846], [-1.923, 8.159, 3.846], [1.923, 2.72, 3.846], [-1.923, 2.72, 3.846], [-1.925, 6.794, 5.782], [-5.776, 6.795, 5.757], [-1.925, 1.356, 5.771], [-3.853, 5.434, 5.776], [-0.001, -0.004, 5.761], [-0.005, 5.435, 5.788], [-3.845, 9.495, 7.663], [1.908, 2.726, 7.663], [-3.852, 4.072, 7.7], [-1.932, 2.709, 7.7], [-0.015, 4.081, 7.727], [-1.922, 8.139, 7.725], [-3.844, 10.864, 9.56], [-5.794, 6.798, 9.562], [-3.873, 5.445, 9.614], [-1.916, 1.339, 9.618], [-0.005, 5.431, 9.687], [-1.938, 6.792, 9.688], [-3.882, 9.531, 11.486], [-3.858, 4.059, 11.514], [-5.761, 8.125, 11.492], [-1.936, 2.722, 11.518], [0.005, 4.069, 11.644], [-1.953, 8.152, 11.644], [-0.175, 0.111, 13.304], [-5.627, 6.653, 13.304], [-3.74, 5.211, 13.534], [-2.056, 1.56, 13.533], [-1.974, 6.779, 13.642], [0.021, 5.44, 13.644], [0.274, 2.697, 14.47], [-2.226, 9.516, 14.477], [-4.208, 6.918, 15.766], [2.247, 5.292, 15.768], [-2.901, 3.38, 15.823], [-0.462, 4.619, 16.12], [-1.494, 7.59, 16.128], [-6.748, 6.104, 16.292], [-3.524, 9.218, 17.323], [1.57, 2.991, 17.324], [-0.938, 2.057, 17.432], [-4.86, 4.714, 17.435], [-2.358, 5.631, 17.559], [0.406, 6.574, 17.562], [-1.628, 7.927, 19.109], [-0.331, 4.276, 19.113], [-6.751, 6.102, 19.144], [-4.218, 7.059, 19.03], [2.256, 5.147, 19.034], [-2.901, 3.382, 19.036], [-4.824, 4.751, 20.583], [1.591, 2.93, 20.613], [0.309, 6.548, 20.58], [-3.539, 9.268, 20.61], [-0.974, 2.019, 20.599], [-2.267, 5.662, 20.584], [2.225, 5.195, 22.101], [-2.907, 3.388, 22.077], [-4.182, 7.003, 22.125], [-6.742, 6.095, 22.107], [-0.342, 4.293, 22.093], [-1.62, 7.915, 22.101], [-3.544, 9.286, 23.618], [-0.98, 2.022, 23.585], [-2.26, 5.644, 23.615], [1.588, 2.932, 23.606], [0.306, 6.564, 23.595], [-4.811, 4.728, 23.625]]}, "structure_relaxed_in_r2scan": {"lattice_angstrom": [[3.846, 5.44, 0.0], [-7.693, 5.44, 0.0], [-3.238, 0.886, 42.287]], "species": ["Ga", "Ga", "Sc", "Ga", "Sc", "Sc", "Ga", "Ga", "Ga", "Ga", "Ga", "Ga", "Ga", "Ga", "Ga", "Sc", "Sc", "Sc", "Sc", "Sc", "Si", "Si", "Si", "Si", "Si", "Si", "Si", "Si", "Si", "Si", "Si", "Si", "Si", "Si", "Si", "Si", "Si", "Si", "Si", "Si", "Si", "Si", "Si", "Si", "Si", "Si", "Si", "Si", "Si", "Si", "Si", "Si", "Si", "Si", "Si", "Si", "Si", "Si", "Si", "Si", "Si", "Si", "Si", "Si", "Si", "Si", "Si", "Si", "Si", "Si", "Si", "Si", "Si", "Si", "Si", "Si", "Si", "Si", "Si", "Si", "Si", "Si", "Si", "Si", "Si", "Si", "Si", "Si", "Si", "Si", "Si", "Si", "Si", "Si", "Si", "Si", "Si", "Si", "Si", "Si", "Si", "Si", "Si", "Si", "Sc", "Sc", "Sc", "Sc", "Sc", "Ga", "Ga", "Ga", "Ga", "Ga", "Ga", "Ga", "Ga", "Ga", "Sc", "Sc", "Sc", "Ga", "Ga", "Ga", "Ga", "Ga", "Ga", "Ga", "Ga", "Ga", "Sc", "Sc", "Sc", "Ga", "Ga", "Ga", "Ga", "Ga", "Ga", "Ga", "Ga", "Ga"], "cartesian_positions_angstrom": [[-0.945, 6.119, -17.107], [0.362, 2.453, -17.087], [-4.797, 8.843, -17.215], [-6.107, 4.349, -17.08], [1.624, 7.007, -17.21], [-3.525, 5.234, -17.212], [-1.523, 3.86, -15.626], [-0.378, 8.382, -15.631], [-2.908, 7.466, -15.538], [1.005, 4.781, -15.529], [-0.336, 0.28, -15.375], [-5.412, 6.524, -15.371], [-4.801, 8.844, -14.332], [-3.395, 4.964, -14.223], [-2.348, 1.835, -14.235], [-0.954, 6.122, -13.958], [0.337, 2.574, -13.849], [-2.24, 9.667, -13.868], [2.206, 5.427, -12.476], [-4.115, 6.82, -12.477], [-1.887, 2.728, -11.728], [-3.863, 4.075, -11.732], [-1.759, 7.935, -11.621], [-0.149, 4.311, -11.618], [-3.619, 9.422, -11.433], [1.719, 2.83, -11.427], [-1.9, 1.393, -9.702], [-3.856, 5.411, -9.705], [-5.786, 6.826, -9.585], [-3.819, 10.856, -9.584], [-1.921, 6.787, -9.596], [0.011, 5.457, -9.593], [-1.91, 2.727, -7.737], [-3.852, 4.076, -7.739], [-1.942, 8.173, -7.695], [0.026, 4.069, -7.693], [1.944, 2.705, -7.653], [-3.86, 9.535, -7.653], [-1.92, 6.803, -5.777], [-5.762, 6.788, -5.748], [-1.927, 1.374, -5.789], [-3.84, 5.428, -5.79], [-0.005, 0.012, -5.749], [0.001, 5.438, -5.776], [-3.846, 4.08, -3.846], [-3.846, 9.519, -3.846], [0.0, 4.08, -3.846], [-1.923, 8.159, -3.846], [1.923, 2.72, -3.846], [-1.923, 2.72, -3.846], [-1.923, 6.8, -1.923], [-5.77, 6.8, -1.923], [-1.923, 1.36, -1.923], [-3.846, 5.44, -1.923], [0.0, 0.0, -1.923], [0.0, 5.44, -1.923], [-3.846, 4.08, 0.0], [-3.846, 9.519, 0.0], [0.0, 4.08, 0.0], [-1.923, 8.159, 0.0], [1.923, 2.72, 0.0], [-1.923, 2.72, 0.0], [-1.923, 6.8, 1.923], [-5.77, 6.8, 1.923], [-1.923, 1.36, 1.923], [-3.846, 5.44, 1.923], [0.0, 0.0, 1.923], [0.0, 5.44, 1.923], [-3.846, 4.08, 3.846], [-3.846, 9.519, 3.846], [0.0, 4.08, 3.846], [-1.923, 8.159, 3.846], [1.923, 2.72, 3.846], [-1.923, 2.72, 3.846], [-1.924, 6.799, 5.781], [-5.775, 6.797, 5.757], [-1.926, 1.361, 5.774], [-3.851, 5.434, 5.775], [-0.002, -0.002, 5.759], [-0.006, 5.435, 5.783], [-3.846, 9.506, 7.664], [1.914, 2.724, 7.665], [-3.85, 4.076, 7.703], [-1.928, 2.712, 7.705], [-0.007, 4.083, 7.718], [-1.925, 8.145, 7.719], [-3.835, 10.858, 9.571], [-5.791, 6.808, 9.57], [-3.874, 5.446, 9.618], [-1.908, 1.34, 9.619], [0.003, 5.437, 9.664], [-1.938, 6.787, 9.662], [-3.877, 9.537, 11.502], [-3.861, 4.053, 11.514], [-5.756, 8.125, 11.502], [-1.926, 2.728, 11.517], [0.009, 4.101, 11.627], [-1.95, 8.121, 11.624], [-0.231, 0.092, 13.349], [-5.565, 6.681, 13.342], [-3.7, 5.201, 13.536], [-2.092, 1.577, 13.54], [-1.962, 6.782, 13.649], [0.015, 5.437, 13.653], [0.267, 2.691, 14.387], [-2.211, 9.523, 14.385], [-4.186, 6.936, 15.766], [2.236, 5.282, 15.783], [-2.896, 3.387, 15.874], [-0.454, 4.542, 16.138], [-1.504, 7.678, 16.149], [-6.741, 6.105, 16.242], [-3.514, 9.23, 17.289], [1.562, 2.983, 17.286], [-0.942, 2.042, 17.452], [-4.855, 4.728, 17.442], [-2.327, 5.648, 17.539], [0.373, 6.566, 17.544], [-1.629, 7.94, 19.123], [-0.326, 4.274, 19.125], [-6.747, 6.104, 19.128], [-4.212, 7.055, 19.001], [2.257, 5.159, 18.994], [-2.905, 3.389, 19.02], [-4.832, 4.759, 20.593], [1.59, 2.914, 20.618], [0.306, 6.543, 20.576], [-3.54, 9.287, 20.617], [-0.974, 2.011, 20.584], [-2.268, 5.676, 20.589], [2.225, 5.196, 22.1], [-2.909, 3.384, 22.046], [-4.18, 7.009, 22.155], [-6.748, 6.104, 22.086], [-0.341, 4.288, 22.115], [-1.621, 7.916, 22.1], [-3.549, 9.29, 23.625], [-0.986, 2.039, 23.584], [-2.256, 5.634, 23.607], [1.578, 2.943, 23.616], [0.298, 6.546, 23.583], [-4.82, 4.717, 23.612]]}}], "notes_on_the_results": {"notes": ["the chemical potentials given are in the middle of the range that the two crystals allow; the search could add or remove atoms at those, as if from a reservoir, and the interface energy includes what that gained; had the two crystals been their only source, with pure elements left over, the same cells would give about 1.2 J/m², or less if those elements reacted in turn", "at electron barriers under 0.11 eV the Fermi level is inside r²SCAN's own conduction band, whose electrons may hold the barrier up"]}, "run_times": ["structure search with the learned potential PET-MAD, 4 runs (91 to 215 atoms): 454 to 927 s each on 16 vCPUs (AMD EPYC, Intel Xeon).", "r²SCAN relaxation in our DFT code, 4 runs (91 to 215 atoms): 52 to 170 s each on 16 vCPUs (AMD EPYC).", "r²SCAN single point in our DFT code (132 atoms): 535 s on 16 vCPUs (Intel Xeon).", "r²SCAN single point in our DFT code, 3 runs (91 to 215 atoms): 78 to 246 s each on 16 vCPUs (AMD EPYC, Intel Xeon)."]}